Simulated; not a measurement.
{"formula": "BaNd2O4", "space_group": "Pnma", "property": "electronic permittivity and Born charges", "method": {"name": "HSE06 perturbation theory, with the ions held, on the structure from r²SCAN", "program": "our DFT code", "known_error": "In our tests of HSE06 on 19 crystals without moments, the electronic permittivity was typically 2% from the measured one, and at worst 35% too low, but no tested crystal had 4f in the core."}, "notes": ["The indices and the reflectance, at normal incidence, hold well below the gap and above the vibrations, and the polarisability is by Clausius and Mossotti's relation. A single permittivity is a mean over directions, and the single index and the reflectance follow from the mean electronic permittivity. The principal indices are listed lowest first, and the birefringence is their spread.", "Tensors have x along a and y in the plane of a and b, and a Born tensor is that of the atom at its site's listed position, with a row for each direction of the field. An element's sites are numbered in the structure's order.", "The structure's stability wasn't tested in HSE06.", "The remaining notes are on the crystal's structure and ground state.", "Nd is calculated as trivalent, with its 4f electrons held in the core, so their moment and levels are left out. Its PAW file is pslibrary's, regenerated with an added f projector that was set by agreement with VASP.", "The gap in r²SCAN is usually too narrow, but the 4f levels that are left out, above all Pr's and Tb's, can really lie inside a wide gap, and make the real one narrower still."], "caution": "Some of these results are doubtful; see the notes after them.", "structure": {"cell": {"a": 10.631, "b": 3.617, "c": 12.523}, "sites": [["Ba", "4c", 0.2495, 0.25, 0.1473], ["Nd", "4c", 0.075, 0.25, 0.8874], ["Nd", "4c", 0.0811, 0.25, 0.389], ["O", "4c", 0.0705, 0.25, 0.5771], ["O", "4c", 0.2873, 0.25, 0.8284], ["O", "4c", 0.376, 0.25, 0.5179], ["O", "4c", 0.4869, 0.25, 0.2828]], "relaxed_in": "r²SCAN", "starting_structure": "a calculated one from the Materials Project"}, "values": {"electronic_permittivity": 3.97, "refractive_index": 1.99, "principal_refractive_indices": [1.974, 1.99, 2.015], "birefringence": 0.041, "reflectance_below_the_gap": 0.11, "electronic_polarisability_Å3_per_formula_unit": 14.3, "electronic_permittivity_tensor": [[3.9, 0, 0], [0, 4.06, 0], [0, 0, 3.96]], "born_charges_e": [{"site": "Ba", "mean": 2.66, "tensor": [[2.82, 0, 0.08], [0, 2.6, 0], [0.04, 0, 2.57]]}, {"site": "Nd1", "mean": 3.92, "tensor": [[3.72, 0, -0.23], [0, 4.34, 0], [-0.12, 0, 3.7]]}, {"site": "Nd2", "mean": 3.96, "tensor": [[3.61, 0, -0.19], [0, 4.1, 0], [-0.13, 0, 4.17]]}, {"site": "O1", "mean": -2.63, "tensor": [[-2.52, 0, -0.06], [0, -2.79, 0], [0.08, 0, -2.57]]}, {"site": "O2", "mean": -2.65, "tensor": [[-3.01, 0, -0.09], [0, -2.8, 0], [-0.08, 0, -2.15]]}, {"site": "O3", "mean": -2.61, "tensor": [[-2.47, 0, 0.07], [0, -2.75, 0], [0.06, 0, -2.61]]}, {"site": "O4", "mean": -2.65, "tensor": [[-2.14, 0, 0.4], [0, -2.7, 0], [0.54, 0, -3.11]]}]}, "ground_state": {"method": "r²SCAN", "program": "our DFT code", "energy_above_hull_meV_per_atom": 0, "magnetic_order_without_4f_moments": "none"}, "notes_on_the_results": {"notes": ["The field's k-mesh was a little too coarse. So HSE06's response is corrected by two thirds of the change that r²SCAN shows from that mesh to a converged one, since HSE06's electronic permittivity changed by about that share in our tests. Uncorrected, the mean electronic permittivity is 3.92.", "The remaining notes are on the crystal's structure and ground state.", "Learned potentials relaxed some other structures of this formula and put them higher, and DFT didn't calculate them, so one may still be lower."]}, "run_times": {"this_property": ["Our DFT code, HSE06 single point (28 atoms, 6 k-points): 78 s on 16 vCPUs (AMD EPYC).", "Our DFT code, HSE06 DFPT permittivity and Born charges with their ground state (28 atoms, 6 k-points): 12 min on 16 vCPUs (AMD EPYC).", "Our DFT code, r²SCAN DFPT permittivity and Born charges with their ground state, 2 runs (28 atoms): 67 s (6 k-points) and 4.0 min (24 k-points, 24-point k-mesh for the field's response in a reduced basis) on 16 vCPUs (AMD EPYC).", "Together these used 5.0 vCPU-hours."]}}